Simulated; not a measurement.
{"formula": "CsPrSiO4", "space_group": "P2_1/m", "property": "refractive index and optical absorption", "method": {"name": "r²SCAN by independent particles, moved to HSE06's gap, without excitons, local fields, phonons or spin–orbit coupling", "program": "our DFT code", "known_error": "We have no test with 4f electrons held in the core, and in our tests on 54 other crystals with direct gaps over 1.2 eV, it missed the refractive index measured below the gap by 3% on average."}, "notes": ["The 4f electrons of Pr are held in the core, so every transition from or to them is missing, and the real crystal can absorb light below these onsets.", "The onsets share the error of HSE06's gap. In our tests on 19 crystals other than halides to which it gave over 6 eV, HSE06 missed the measured gap, mostly an edge of absorption, by 0.65 eV on average, and was usually too narrow.", "The remaining notes are on the crystal's structure and ground state.", "Pr is calculated as trivalent, with its 4f electrons held in the core, so their moment and levels are left out. Its PAW file is pslibrary's, regenerated with an added f projector that was set by agreement with VASP.", "Pr's filled 4f level can really lie above the anions' bands, and narrow the gap greatly.", "The gap in r²SCAN is usually too narrow, unless a real 4f level lies inside it."], "structure": {"cell": {"a": 5.843, "b": 5.709, "c": 8.055, "beta": 107.15}, "sites": [["Cs", "2e", 0.2082, 0.25, 0.4323], ["Pr", "2e", 0.2689, 0.25, 0.952], ["Si", "2e", 0.7282, 0.25, 0.843], ["O", "2e", 0.898, 0.25, 0.7161], ["O", "2e", 0.9056, 0.25, 0.0436], ["O", "4f", 0.4528, 0.5248, 0.1779]], "relaxed_in": "r²SCAN", "starting_structure": "a calculated one from the Alexandria database"}, "values": {"refractive_index_at_long_wavelengths": 1.71, "electronic_permittivity": 2.94, "refractive_index_at_589_nm": 1.73, "refractive_index_at_589_nm_by_polarisation": {"nearly perpendicular to the ab plane": 1.72, "along b": 1.72, "at 4° from a": 1.76}, "birefringence_at_long_wavelengths": 0.037, "birefringence_at_589_nm": 0.038, "abbe_number": 52, "onset_of_direct_absorption_at_1_per_μm_eV": 6.39, "onset_above_band_gap_eV": 0.15, "onset_of_direct_absorption_at_10_per_μm_eV": 7.24, "direct_absorption_at_589_nm_per_μm": 0, "efficiency_of_an_ideal_solar_cell_0.5_μm_thick_by_direct_absorption_percent": 0.0}, "ground_state": {"method": "r²SCAN", "program": "our DFT code", "energy_above_hull_meV_per_atom": 15, "magnetic_order_without_4f_moments": "none"}, "notes_on_the_results": {"notes": ["Every transition is moved up by 0.90 eV, which makes the least direct gap 6.25 eV, as in HSE06. That is also its band gap, to within 0.02 eV.", "The transition across r²SCAN's least direct gap, at Γ, is weak: its Kane energy 2|p|²/m is 0.78 eV, as a mean over polarisations. The first transition at that point whose mean Kane energy is 1 eV or more lies 0.90 eV higher.", "Some polarisation reaches 1 per μm at 6.28 eV, and at 6.66 eV all of them do, a spread of 0.39 eV. The first polarisation lies along b and the last along a, 90° apart.", "Up to 13 eV, the mean ε₂, smoothed by 0.1 eV, has a peak of 3.7 at 10.4 eV."]}, "run_times": {"this_property": ["Our DFT code, HSE06 single point with band energies (14 atoms, 24 k-points, bands at 7 k-points): 67 s on 16 vCPUs (AMD EPYC).", "Our DFT code, r²SCAN single point with independent-particle optics (14 atoms, 72 k-points, 36-point k-mesh for the optics, 109 bands, k·p interpolation between the k-points): 65 s on 4 vCPUs (Intel Xeon).", "Our DFT code, r²SCAN single point with independent-particle optics (14 atoms, 72 k-points, 1 k-point for the optics, 41 empty bands): 27 s on 4 vCPUs (Intel Xeon).", "Together these used 24 vCPU-minutes."]}}